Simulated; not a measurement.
{"formula": "ScFe6Ga6", "space_group": "Immm", "property": "relaxed structure and formation energy", "method": {"name": "r²SCAN", "program": "dft", "known_error": "On magnetic metals in our tests, it missed measured formation enthalpies by 0.08 eV per atom and volumes by 2% on average. Its competing phases and elements may have used one too. Put on one zero, their energies agreed within 0.13 meV per atom in nine of ten, but about one magnetic run in fifty ended in another state."}, "notes": ["A learned potential took the relaxation's first steps, and DFT finished it. No distortion of lower symmetry was looked for, except any that an order of spins or orbitals brings, so the crystal may be unstable against one.", "The hull is built from a list of measured and predicted phases of these elements, in the same method. Most of those were relaxed by a learned potential and then loosely by DFT, which in a few left the potential's cell as it was.", "In our tests the cohesive energies of 22 transition metals missed by 0.4 eV per atom on average, and a compound carries its elements' errors in proportion.", "The states at the Fermi level are averaged over about 0.1 eV.", "A label such as Fe1 counts that element's sites, in the structure's order.", "Our list of phases has no other structure of this formula, so none was compared.", "r²SCAN puts the magnetic metals Cr, Fe and Co too low in energy beside many of their compounds, so one that has been made can seem unstable, most of all where that element is among its competing phases. In our tests, the formation energies of CoSb, Co₂P, Zr₂Co, HfCo₂, FeGe, FeSi and Cr₃Si lay about 0.1 to 0.2 eV per atom above measured ones, but those of Pt's alloys with Cr or Fe (CrPt₃, FePt, FePt₃ and Fe₃Pt) lay about as far below.", "r²SCAN can give a metal moments that are too large, or that the real one lacks, and can choose the wrong order."], "values": {"formation_energy_eV_per_atom": -0.275, "energy_above_hull_meV_per_atom": 0, "cohesive_energy_eV_per_atom": 4.05, "band_gap_eV": 0.0, "states_at_fermi_level_per_eV_per_atom": 0.4, "unenhanced_sommerfeld_coefficient_mJ_per_K2_per_mol_of_atoms": 0.95, "density_g_per_cm3": 7.37, "volume_Å3_per_atom": 13.84, "magnetic_order": "ferromagnetic", "kind_of_order_is_decided_in_this_method": true, "net_moment_μB_per_formula_unit": 12.96, "dimensions_of_bonding": 3, "is_polar": false, "nearest_neighbours_Å": {"Fe–Fe": 2.48, "Fe–Ga": 2.53, "Sc–Ga": 2.77}, "neighbours": {"Sc": "8 Ga (2 at 2.77 and 6 at 2.92 Å) and 12 Fe (4 at 3.23 and 8 at 3.25 Å)", "Fe1": "4 Fe at 2.48 Å, 6 Ga (4 at 2.56 and 2 at 2.59 Å) and 2 Sc at 3.23 Å [distorted icosahedron]", "Fe2": "4 Fe (2 at 2.48 and 2 at 2.49 Å), 6 Ga (2 at 2.53, 2 at 2.56 and 2 at 2.57 Å) and 2 Sc at 3.25 Å [distorted icosahedron]", "Ga1": "6 Fe (4 at 2.56 and 2 at 2.59 Å), 1 Sc at 2.77 Å and 7 Ga (1 at 2.91, 2 at 3.11 and 4 at 3.18 Å)", "Ga2": "6 Fe (2 at 2.56 and 4 at 2.57 Å), 7 Ga (1 at 2.71, 2 at 2.85 and 4 at 3.18 Å) and 1 Sc at 2.92 Å", "Ga3": "6 Fe (4 at 2.53 and 2 at 2.56 Å), 5 Ga (2 at 2.85, 1 at 3.07 and 2 at 3.11 Å) and 2 Sc at 2.92 Å"}, "lowest_mixture_of_other_formulas": [{"formula": "Fe3Ga", "space_group": "Pm-3m", "share_of_atoms": 0.402, "formation_energy_eV_per_atom": -0.126, "structure_is_from": "the Materials Project"}, {"formula": "ScFeGa5", "space_group": "P4/mmm", "share_of_atoms": 0.373, "formation_energy_eV_per_atom": -0.361, "structure_is_from": "the Materials Project"}, {"formula": "Sc2Fe9Ga8", "space_group": "R-3m", "share_of_atoms": 0.225, "formation_energy_eV_per_atom": -0.292, "structure_is_by_analogy": true}], "energy_above_that_mixture_meV_per_atom": -24}, "measured": ["Measured at an unlisted temperature: a = 5.009 Å, b = 8.431 Å and c = 8.613 Å (Dopovidi Akademii Nauk Ukrains'koi RSR, Seriya B: Geologichni, Khimichni ta Biologichni Nauki, page 31, 1982; COD 1524060). The relaxed volume is 1.0% smaller. In the measured cell, the relaxed fractional coordinates put every atom within 0.13 Å of its measured place.", "Measured: volume 13.99 Å³/atom (diffraction)."], "structure": {"cell": {"a": 4.974, "b": 8.453, "c": 8.561}, "sites": [["Sc", "2a", 0, 0, 0], ["Fe", "4h", 0, 0.2571, 0.5], ["Fe", "8k", 0.25, 0.25, 0.25], ["Ga", "4g", 0, 0.3278, 0], ["Ga", "4i", 0, 0, 0.3416], ["Ga", "4j", 0.5, 0, 0.1791]], "relaxed_in": "r²SCAN", "before_relaxation": {"source": "a measured one from the Crystallography Open Database", "space_group": "Immm", "cell": {"a": 5.009, "b": 8.431, "c": 8.613}, "sites": [["Sc", "2a", 0, 0, 0], ["Fe", "4h", 0, 0.257, 0.5], ["Fe", "8k", 0.25, 0.25, 0.25], ["Ga", "4g", 0, 0.336, 0], ["Ga", "4i", 0, 0, 0.345], ["Ga", "4j", 0.5, 0, 0.165]]}}, "notes_on_the_results": {"notes": ["The formation energy is relative to hcp Sc (ferromagnetic in r²SCAN, unlike the real metal; the moments lower it by about 40 meV per atom), ferromagnetic bcc Fe and α-Ga.", "The relaxed crystal is itself among the listed phases, one from the Materials Project, and the Materials Project or the COD lists a sample in its space group."]}, "run_times": {"relaxation_and_ground_state": ["r²SCAN single point, 2 runs (13 atoms): 11 s (256 k-points, light settings) and 13 s (48 k-points, spin-polarised) on 4 vCPUs (AMD EPYC).", "r²SCAN single point, 16 runs (spin-polarised): from 10 s (13 atoms, 256 k-points, light settings) to 2.3 min (52 atoms, 144 k-points) on 16 vCPUs (AMD EPYC), summing to 8.0 min.", "r²SCAN relaxation, 4 runs (spin-polarised): from 23 s (13 atoms, 256 k-points, 5 steps) to 1.8 min (52 atoms, 64 k-points, 5 steps) on 16 vCPUs, summing to 4.4 min.", "r²SCAN single point (26 atoms, 128 k-points, spin-polarised, light settings): 3.6 min on 16 vCPUs (AMD EPYC).", "r²SCAN single point with band energies (13 atoms, 576 k-points, bands at 228 k-points, spin-polarised): 34 s on 16 vCPUs (AMD EPYC).", "Together these used 4.4 vCPU-hours."]}}